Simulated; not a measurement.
{"formula": "Sr6ScGa(BO3)6", "space_group": "R-3", "property": "large polarons", "method": {"name": "r²SCAN, by Fröhlich's model and Feynman's solution of it, from the band masses, the Born charges and the vibrations at Γ", "program": "dft", "known_error": "In our tests on six simple semiconductors and halides, the electrons' coupling lay within 20% of the value that follows from measurements in five (listed by Devreese, arXiv:cond-mat/0004497) and was half of it in CuCl (whose measured phonon we took from memory), and holes, edges of d or f bands and compounds of Pb, Bi or Po weren't tested."}, "notes": ["Masses are in electron masses, at the polar phonons' energy from each band edge, and α is the Fröhlich coupling. The model leaves out short-range forces, which can trap a carrier whatever its α.", "Here k is in the reciprocal vectors of the cell that is given.", "The remaining notes are on the crystal's structure and ground state.", "The gap in r²SCAN is typically 20 to 30% too narrow, by our tests."], "caution": "Some of these results are doubtful; see the notes after them.", "values": {"electron_frohlich_coupling": 17.1, "electron_polaron_binding_meV": null, "electron_polaron_mass_m_e": null, "hole_frohlich_coupling": 12.8, "hole_polaron_binding_meV": null, "hole_polaron_mass_m_e": null, "mean_longitudinal_polar_phonon_meV": 59}, "structure": {"cell": {"a": 12.069, "c": 9.051}, "sites": [["Sr", "18f", 0.0404, 0.4721, 0.3053], ["Sc", "3a", 0, 0, 0], ["Ga", "3b", 0, 0, 0.5], ["B", "18f", 0.0559, 0.1883, 0.2367], ["O", "18f", 0.0091, 0.264, 0.188], ["O", "18f", 0.0292, 0.8766, 0.1428], ["O", "18f", 0.0463, 0.157, 0.3853]], "relaxed_in": "r²SCAN", "starting_structure": "a calculated one from the Materials Cloud three-dimensional crystals database, as copied in the data set Massive Atomic Diversity"}, "ground_state": {"method": "r²SCAN", "program": "dft", "energy_above_hull_meV_per_atom": 0, "magnetic_order": "none"}, "notes_on_the_results": {"notes": ["ε∞ is 3.12 and ε₀ is 10.3, and 1/ε∞ − 1/ε₀, as a mean over directions, is 0.224. The longitudinal polar modes that screen most lie between 30 and 167 meV. One mean stands for them only roughly.", "Electrons, at the zone-boundary point k = (0.5, 0, 0.5): the conductivity mass is 18, and α uses ⟨√m⟩² = 23. Summed over the polar modes, α is 17.09, and with a mean phonon of 59 meV the length √(ħ/2mω) is 1.7 Å. The polaron is bound by 2010 meV, and its mass is 32000. By direction and band, the masses run from about 12 to 43 or more, so one mass stands for them only roughly. The polaron's binding and mass count as no value, since so strongly coupled a carrier may well trap itself and hop, which a large polaron's model doesn't describe.", "Holes, at the zone-boundary point k = (0.5, 0, 0.5): the conductivity mass is 11, and α uses ⟨√m⟩² = 13. Summed over the polar modes, α is 12.78, and with a mean phonon of 59 meV the length √(ħ/2mω) is 2.2 Å. The polaron is bound by 1200 meV, and its mass is 6400. With the band's anisotropy, the coupling is taken to add to the polaron's mass as α = 14.07 would in a round band. By direction and band, the masses run from about 5.8 to 24 or more, so one mass stands for them only roughly. The polaron's binding and mass count as no value, since so strongly coupled a carrier may well trap itself and hop, which a large polaron's model doesn't describe."]}, "run_times": {"this_property": ["r²SCAN DFPT Γ-point phonons, permittivity and Born charges with their ground state (32 atoms, 3×3×3 k-mesh, further k-points of its own for the field's response): 61 s on 16 vCPUs (AMD EPYC).", "r²SCAN single point with band energies (32 atoms, 3×3×3 k-mesh, bands at 189 k-points): 19 s on 16 vCPUs (AMD EPYC).", "Together these used 21 vCPU-minutes."]}}